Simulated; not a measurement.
{"formula": "BaSiF6", "space_group": "R-3m", "property": "Raman spectrum", "method": {"name": "harmonic modes at Γ, from force constants, Born charges and Raman tensors by perturbation theory in r²SCAN, with Placzek's formula for a powder's areas at 532 nm and 300 K, off resonance", "program": "The DFT code, with our own scripts for the modes, their symmetries and their areas", "known_error": "In our tests on 40 insulators, half of 110 measured Raman lines were met within 1.4%, and nine in ten within 7%; the line of largest area was the one that is measured strongest in 8 of 10 crystals (whose spectra we took from memory), and no efficiency was set against a measured one."}, "notes": ["Strongest means of largest area. Widths aren't calculated, and a narrow line may stand taller.", "Only a few kinds of bond are examined in naming a mode's motion, so it may also stretch others.", "The remaining notes are on the crystal's structure and ground state.", "The gap of a halide in r²SCAN is typically 25 to 35% too narrow, by our tests."], "caution": "Some of these results are doubtful; see the notes after them.", "structure": {"cell": {"a": 7.199, "c": 6.981}, "sites": [["Ba", "3a", 0, 0, 0], ["Si", "3b", 0, 0, 0.5], ["F", "18h", 0.1099, 0.8901, 0.643]], "relaxed_in": "r²SCAN", "starting_structure": "a measured one from the Crystallography Open Database"}, "values": {"lines_allowed_by_symmetry": 5, "strongest_line_cm-1": 666, "strongest_line_percent_of_area": 49, "strongest_line_efficiency_1e-9_per_cm_per_sr": 18, "total_efficiency_1e-9_per_cm_per_sr": 37, "lines": [{"frequency_cm-1": 134, "symmetry": "Eg", "area_percent_of_strongest": 29, "kinetic_energy_and_motion": "F 100%; turns SiF₆ groups"}, {"frequency_cm-1": 401, "symmetry": "Eg", "area_percent_of_strongest": 7, "kinetic_energy_and_motion": "F 100%; bends SiF₆ groups"}, {"frequency_cm-1": 403, "symmetry": "A1g", "area_percent_of_strongest": 18, "kinetic_energy_and_motion": "F 100%; bends SiF₆ groups"}, {"frequency_cm-1": 483, "symmetry": "Eg", "area_percent_of_strongest": 52, "kinetic_energy_and_motion": "F 100%; stretches Si–F antisymmetrically"}, {"frequency_cm-1": 666, "symmetry": "A1g", "area_percent_of_strongest": 100, "kinetic_energy_and_motion": "F 100%; stretches Si–F symmetrically"}], "optical_modes_by_where_symmetry_allows_them": {"Raman": "2A1g + 3Eg", "infrared": "3A2u + 4Eu", "neither Raman nor infrared": "A1u + A2g"}, "mean_electronic_permittivity": 2.16}, "ground_state": {"method": "r²SCAN", "program": "dft", "energy_above_hull_meV_per_atom": 0, "magnetic_order": "none"}, "notes_on_the_results": {"notes": ["In the vibration at 666 cm⁻¹, with the largest move of an atom taken as 0.1 Å, the first-order changes of length include +0.10 Å for Si–F (1.69 Å long) and −0.09 to −0.01 Å for Ba–F (2.79 to 2.84 Å long, and changing most at 2.79).", "The lowest frequency is too near zero to tell whether the crystal would distort, since for such a vibration a real one under 29 cm⁻¹ can't be told from an imaginary one.", "An imaginary mode, A2g at 24i cm⁻¹, isn't Raman-active, and so isn't among the lines.", "Its harmonic spectrum, by frozen waves, has a mode of 24i cm⁻¹ at Γ, so the crystal may distort at 0 K, and all of this is for the undistorted structure."]}, "run_times": {"this_property": ["r²SCAN DFPT Γ-point phonons, permittivity and Born charges with their ground state (8 atoms, 100 k-points, further k-points of its own for the field's response): 11 s on 16 vCPUs (AMD EPYC).", "r²SCAN DFPT Raman tensors and χ⁽²⁾ with their ground state (8 atoms, 4×4×4 k-mesh, further k-points of its own for the field's response): 11 s on 16 vCPUs (AMD EPYC).", "Together these used 5.9 vCPU-minutes."]}}